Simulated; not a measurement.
{"formula": "C12H20F2GeN2O2", "space_group": "C2/c", "property": "band gap", "method": {"name": "HSE06, without phonons or spin–orbit coupling, but for the values that name the coupling", "program": "dft", "known_error": "In our tests on crystals of molecules or rare-gas atoms, HSE06's gap was 2 to 4.6 eV narrower than our G₀W₀'s and 3.8 narrower than one measured band gap, though 0.3 above one edge of absorption."}, "notes": ["HSE06's band edges were sought on its k-mesh, at points where the ground state's bands lie at or near their edges, and where its own levels pointed to a narrower gap. So a place that symmetry doesn't fix is usually taken from those bands, and is only rough.", "Coordinates of k are in the reciprocal axes of the conventional cell."], "structure": {"cell": {"a": 17.488, "b": 7.618, "c": 12.531, "beta": 130.08}, "sites": [["N", "8f", 0.1072, 0.2224, 0.488], ["H", "8f", 0.0092, 0.3773, 0.0608], ["H", "8f", 0.0569, 0.0926, 0.5794], ["H", "8f", 0.1025, 0.4943, 0.5099], ["H", "8f", 0.0987, 0.1794, 0.0009], ["H", "8f", 0.14, 0.1024, 0.8554], ["H", "8f", 0.1515, 0.2474, 0.6853], ["H", "8f", 0.2057, 0.0728, 0.2498], ["H", "8f", 0.2241, 0.2403, 0.0947], ["H", "8f", 0.222, 0.4503, 0.2784], ["H", "8f", 0.2543, 0.0065, 0.9978], ["Ge", "4e", 0, 0.4398, 0.25], ["C", "8f", 0.0535, 0.3875, 0.4401], ["C", "8f", 0.1272, 0.1478, 0.4122], ["C", "8f", 0.1277, 0.1423, 0.6105], ["C", "8f", 0.174, 0.1278, 0.0547], ["C", "8f", 0.1764, 0.0283, 0.9517], ["C", "8f", 0.2036, -0.0044, 0.6713], ["O", "8f", 0.1044, 0.2258, 0.3063], ["F", "8f", 0.0898, 0.3983, 0.7866]], "relaxed_in": "r²SCAN+rVV10", "starting_structure": "a measured one from the Crystallography Open Database"}, "values": {"band_gap_eV": 6.22, "gap_type": "direct", "valence_top_at": "near k = (0.33, 0.56, −0.08)", "conduction_bottom_at": "near k = (0.33, 0.56, −0.08)", "least_direct_gap_eV": 6.22, "band_gap_with_spin_orbit_eV": 6.21}, "ground_state": {"method": "r²SCAN+rVV10", "program": "dft", "energy_above_hull_meV_per_atom": 137, "band_gap_eV": 5.1, "magnetic_order": "none"}, "notes_on_the_results": {"notes": ["The valence bands are as high at the zone-boundary point k = (0.5, 0.5, 0), to within 0.01 eV.", "The gap with spin–orbit coupling is HSE06's, less the 0.01 eV that the coupling takes from the gap in r²SCAN on this structure.", "The remaining notes are on the crystal's structure and ground state.", "Its volume ends 6% smaller than in the measured structure from which it began. The calculation leaves out thermal and zero-point expansion."]}, "run_times": {"this_property": ["HSE06 single point with band energies (78 atoms, 12 k-points, bands at 5 k-points): 93 s on 16 vCPUs (Intel Xeon).", "r²SCAN single point, 2 runs (78 atoms): 5 s (18 k-points) and 28 s (60 k-points) on 16 vCPUs.", "r²SCAN single point with band energies, 3 runs (78 atoms, 18 k-points): from 26 s (bands at 33 k-points) to 38 s (bands at 48 k-points) on 16 vCPUs (Intel Xeon), summing to 90 s.", "r²SCAN+SOC single point with band energies (78 atoms, 18 k-points, with a search for the band edges over many further k-points): 35 s on 16 vCPUs (Intel Xeon).", "Together these used 67 vCPU-minutes.", "Of these, the runs added for a study of the band edges with spin–orbit coupling (methods run: r²SCAN, r²SCAN+SOC) used 42 vCPU-minutes.", "A calculation may also rest on runs that weren't added for it."]}}